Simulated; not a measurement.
{"formula": "MgCdSi2As4", "space_group": "I-4", "property": "Raman spectrum", "method": {"name": "harmonic modes at Γ, from force constants, Born charges and Raman tensors by perturbation theory in r²SCAN, with Placzek's formula for a powder's areas at 532 nm and 300 K, off resonance", "program": "The DFT code, with our own scripts for the modes, their symmetries and their areas", "known_error": "In our tests on 40 insulators, half of 110 measured Raman lines were met within 1.4%, and nine in ten within 7%."}, "notes": ["Strongest means of largest area. Widths aren't calculated, and a narrow line may stand taller.", "Stability away from Γ wasn't calculated.", "The remaining notes are on the crystal's structure and ground state.", "The gap in r²SCAN is typically 20 to 30% too narrow, by our tests."], "caution": "Some of these results are doubtful; see the notes after them.", "structure": {"cell": {"a": 5.912, "c": 10.823}, "sites": [["Mg", "2a", 0, 0, 0], ["Cd", "2c", 0, 0.5, 0.25], ["Si", "2b", 0, 0, 0.5], ["Si", "2d", 0, 0.5, 0.75], ["As", "8g", 0.2114, 0.2535, 0.6229]], "relaxed_in": "r²SCAN", "starting_structure": "a calculated one from the Open Quantum Materials Database"}, "values": {"lines_allowed_by_symmetry": 15, "strongest_line_cm-1": null, "strongest_line_percent_of_area": null, "strongest_line_efficiency_1e-9_per_cm_per_sr": null, "total_efficiency_1e-9_per_cm_per_sr": null, "lines": [{"frequency_cm-1": 65, "symmetry": "E", "area_percent_of_strongest": null, "kinetic_energy_and_motion": "As 52%, Cd 36%"}, {"frequency_cm-1": 82, "symmetry": "B", "area_percent_of_strongest": null, "kinetic_energy_and_motion": "Cd 59%, As 29%"}, {"frequency_cm-1": 130, "symmetry": "B", "area_percent_of_strongest": null, "kinetic_energy_and_motion": "As 58%, Mg 30%"}, {"frequency_cm-1": 131, "symmetry": "E", "area_percent_of_strongest": null, "kinetic_energy_and_motion": "As 70%, Si 16%"}, {"frequency_cm-1": 195, "symmetry": "A", "area_percent_of_strongest": null, "kinetic_energy_and_motion": "As 100%"}, {"frequency_cm-1": 204, "symmetry": "B", "area_percent_of_strongest": null, "kinetic_energy_and_motion": "As 79%, Cd 17%"}, {"frequency_cm-1": 288, "symmetry": "E", "area_percent_of_strongest": null, "kinetic_energy_and_motion": "Mg 80%, As 18%"}, {"frequency_cm-1": 365, "symmetry": "B", "area_percent_of_strongest": null, "kinetic_energy_and_motion": "Si 72%, As 27%; stretches Si–As"}, {"frequency_cm-1": 371, "symmetry": "E", "area_percent_of_strongest": null, "kinetic_energy_and_motion": "Si 82%, As 18%; stretches Si–As"}, {"frequency_cm-1": 390, "symmetry": "E", "area_percent_of_strongest": null, "kinetic_energy_and_motion": "Si 80%, As 19%; stretches Si–As"}], "other_lines_cm-1": [177, 182, 220, 280, 386], "optical_modes_by_where_symmetry_allows_them": {"Raman": "3A", "Raman and infrared": "6B + 6E"}, "mean_electronic_permittivity": 9.95}, "ground_state": {"method": "r²SCAN", "program": "dft", "energy_above_hull_meV_per_atom": 0, "magnetic_order": "none"}, "notes_on_the_results": {"notes": ["Of the 15 lines, 10 are described in full.", "The program's own bound on the numerical error of the Raman tensors, in r²SCAN, stayed over a quarter of their largest entry on the meshes that were tried. That happens where the bands are light and the gap is narrow, and here the gap on the k-mesh is about 1.6 eV. So the lines' areas are unsettled, and nothing that rests on them counts as a value.", "By the unsettled areas, the line of largest area, at 131 cm⁻¹ and of symmetry E, has an efficiency of 1061 × 10⁻⁹ per cm and steradian, and 38% of the area of all the transverse lines. Together, they have 2793 in the same unit.", "The Raman tensors hadn't settled with the k-points and the real-space grids. The DFT code bounds their error by 41% of the largest entry, and a strength goes as their square.", "With a least direct gap of only 1.61 eV in r²SCAN, the Raman strengths are rough, and in our test a gap of 1.2 eV gave ZnO the wrong strongest line. They grow fast as a gap narrows, so any error in the gap shows in them, and a laser of 2.33 eV that is near the real gap, or above it, gives other strengths, by resonance.", "Polar modes are given at their transverse frequencies, with only the Raman area that is scattered near those. Their longitudinal and oblique waves scatter at other frequencies, up to 407 cm⁻¹, and are left out of the lines, the total and the shares."]}, "run_times": {"this_property": ["r²SCAN DFPT Γ-point phonons, permittivity and Born charges with their ground state (8 atoms, 75 k-points, 672-point k-mesh for the field's response in a reduced basis): 9.8 min on 16 vCPUs (AMD EPYC).", "r²SCAN DFPT Raman tensors and χ⁽²⁾ with their ground state, 2 runs (8 atoms, 8×8×8 k-mesh for the field's response in a reduced basis): 14 min (4×4×4 k-mesh) and 16 min (6×6×6 k-mesh) on 16 vCPUs.", "Together these used 11 vCPU-hours."]}}